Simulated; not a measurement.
{"series": "Sb on Ga's site in GaN, at each charge, as a scatterer of heat", "what_changes": "the charge", "about": "These values are gathered from the members' own records, and the series may have further members that aren't given here. A pair of members is compared in the methods that have both. The methods disagree on it if two put it in opposite orders, each by more than any stated margin, and it's otherwise too close to tell if one is within that margin. Signs are counted likewise. A percentage is null where the mean size is within the margin. Agreement between methods doesn't show that they're right.", "quantities": [{"quantity": "the thermal resistivity that 1e20 defects per cm³ add at 300 K, in m K/kW", "methods_and_checks": ["Each value is from VASP's force constants in that method, our T-matrix for one defect, and phono3py's Boltzmann equation, with our own sum over the three lowest branches. HSE06 and PBEsol take part of their force constants from r²SCAN, so the three aren't independent. Scattering by free carriers is left out, and for dopants that give them the measured added resistivity is typically four times r²SCAN's. For other impurities r²SCAN's is typically off by a factor of 1.6, either way. Both missed our pass mark of 1.5. Defects nearly always lower the conductivity, so the tally of signs says little here."], "members": [{"member": "a charge of +2", "r²SCAN": 2.59, "HSE06": 2.43, "PBEsol": 2.7}, {"member": "a charge of +1", "r²SCAN": 10.8, "PBEsol": 8.28}, {"member": "a charge of 0", "r²SCAN": 7.62, "HSE06": 7.07}], "agreement": {"all methods": {"on_each_member's_sign": {"agree": 3, "disagree": 0}, "on_each_pair's_order": {"agree": 2, "disagree": 0}}, "HSE06 against r²SCAN": {"on_each_member's_sign": {"agree": 2, "disagree": 0}, "on_each_pair's_order": {"agree": 1, "disagree": 0}, "mean_difference": -0.355, "mean_absolute_difference_as_percent_of_the_mean_size": 7.0, "mean_absolute_difference_in_changes_between_members_as_percent_of_their_mean_size": 7.8}, "PBEsol against r²SCAN": {"on_each_member's_sign": {"agree": 2, "disagree": 0}, "on_each_pair's_order": {"agree": 1, "disagree": 0}, "mean_difference": -1.21, "mean_absolute_difference_as_percent_of_the_mean_size": 19.6, "mean_absolute_difference_in_changes_between_members_as_percent_of_their_mean_size": 32.0}}}, {"quantity": "the fall in the conductivity, as a mean over directions, at 300 K with 1e20 defects per cm³, in per cent", "methods_and_checks": ["Each value is from VASP's force constants in that method, our T-matrix for one defect, and phono3py's Boltzmann equation, with our own sum over the three lowest branches. HSE06 and PBEsol take part of their force constants from r²SCAN, so the three aren't independent. Scattering by free carriers is left out, and for dopants that give them the measured added resistivity is typically four times r²SCAN's. For other impurities r²SCAN's is typically off by a factor of 1.6, either way. Both missed our pass mark of 1.5. Defects nearly always lower the conductivity, so the tally of signs says little here."], "members": [{"member": "a charge of +2", "r²SCAN": 38.0, "HSE06": 36.3, "PBEsol": 37.3}, {"member": "a charge of +1", "r²SCAN": 71.9, "PBEsol": 64.6}, {"member": "a charge of 0", "r²SCAN": 64.3, "HSE06": 62.4}], "agreement": {"margin": 1.0, "all methods": {"on_each_member's_sign": {"agree": 3, "disagree": 0}, "on_each_pair's_order": {"agree": 2, "disagree": 0}}, "HSE06 against r²SCAN": {"on_each_member's_sign": {"agree": 2, "disagree": 0}, "on_each_pair's_order": {"agree": 1, "disagree": 0}, "mean_difference": -1.8, "mean_absolute_difference_as_percent_of_the_mean_size": 3.5, "mean_absolute_difference_in_changes_between_members_as_percent_of_their_mean_size": 0.8}, "PBEsol against r²SCAN": {"on_each_member's_sign": {"agree": 2, "disagree": 0}, "on_each_pair's_order": {"agree": 1, "disagree": 0}, "mean_difference": -4.0, "mean_absolute_difference_as_percent_of_the_mean_size": 7.3, "mean_absolute_difference_in_changes_between_members_as_percent_of_their_mean_size": 19.5}}}, {"quantity": "the guest's mean stiffness against being moved alone, as a change in per cent from that of the atom that it replaces", "methods_and_checks": ["Each value is from VASP's force constants in that method, our T-matrix for one defect, and phono3py's Boltzmann equation, with our own sum over the three lowest branches. HSE06 and PBEsol take part of their force constants from r²SCAN, so the three aren't independent. Scattering by free carriers is left out, and for dopants that give them the measured added resistivity is typically four times r²SCAN's. For other impurities r²SCAN's is typically off by a factor of 1.6, either way. Both missed our pass mark of 1.5."], "members": [{"member": "a charge of +2", "r²SCAN": 67.0, "HSE06": 78.0, "PBEsol": 67.0}, {"member": "a charge of +1", "r²SCAN": 13.0, "PBEsol": 17.0}, {"member": "a charge of 0", "r²SCAN": -8.0, "HSE06": -1.0}], "agreement": {"margin": 2.0, "all methods": {"on_each_member's_sign": {"agree": 2, "disagree": 0, "too_close_to_tell": 1}, "on_each_pair's_order": {"agree": 2, "disagree": 0}}, "HSE06 against r²SCAN": {"on_each_member's_sign": {"agree": 1, "disagree": 0, "too_close_to_tell": 1}, "on_each_pair's_order": {"agree": 1, "disagree": 0}, "mean_difference": 9.0, "mean_absolute_difference_as_percent_of_the_mean_size": 24.0, "mean_absolute_difference_in_changes_between_members_as_percent_of_their_mean_size": 5.3}, "PBEsol against r²SCAN": {"on_each_member's_sign": {"agree": 2, "disagree": 0}, "on_each_pair's_order": {"agree": 1, "disagree": 0}, "mean_difference": 2.0, "mean_absolute_difference_as_percent_of_the_mean_size": 5.0, "mean_absolute_difference_in_changes_between_members_as_percent_of_their_mean_size": 7.4}}}]}